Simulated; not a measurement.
{"formula": "TiGeF6", "space_group": "Fm-3m", "property": "large polarons", "method": {"name": "r²SCAN+U (U = 1.4 eV on Ti), by Fröhlich's model and Feynman's solution of it, from the band masses, the Born charges and the vibrations at Γ", "program": "dft", "known_error": "In our tests on six simple semiconductors and halides, the electrons' coupling lay within 20% of the value that follows from measurements in five (listed by Devreese, arXiv:cond-mat/0004497) and was half of it in CuCl (whose measured phonon we took from memory), and holes, edges of d or f bands and compounds of Pb, Bi or Po weren't tested."}, "notes": ["Masses are in electron masses, at the polar phonons' energy from each band edge, and α is the Fröhlich coupling. The model leaves out short-range forces, which can trap a carrier whatever its α.", "The remaining notes are on the crystal's structure and ground state.", "In our tests on five chlorides and bromides, the gap in r²SCAN with a U was up to 1.5 eV too narrow. We have tested no fluoride, whose gap may be several eV too narrow."], "caution": "Some of these results are doubtful; see the notes after them.", "structure": {"cell": {"a": 8.2}, "sites": [["Ti", "4a", 0, 0, 0], ["Ge", "4b", 0.5, 0.5, 0.5], ["F", "24e", 0.229, 0, 0]], "relaxed_in": "r²SCAN+U (U = 1.4 eV on Ti)", "starting_structure": "a calculated one from the Alexandria database"}, "values": {"electron_frohlich_coupling": null, "electron_polaron_binding_meV": null, "electron_polaron_mass_m_e": null, "hole_frohlich_coupling": null, "hole_polaron_binding_meV": null, "hole_polaron_mass_m_e": null, "mean_longitudinal_polar_phonon_meV": null}, "ground_state": {"method": "r²SCAN+U", "program": "dft", "energy_above_hull_meV_per_atom": 61, "magnetic_order": "none"}, "notes_on_the_results": {"notes": ["A vibration at Γ is imaginary, at 54i cm⁻¹, so the crystal would distort. That vibration's kinetic energy is 62% Ge and 38% F.", "ε∞ is 2.77. What follows is for the undistorted crystal, and leaves out any vibration that stays imaginary with the long wave's own field. By the others, 1/ε∞ − 1/ε₀, as a mean over directions, is 0.370, which is over 1/ε∞, as it can be only in an unstable crystal. The longitudinal polar modes that screen most lie between 26 and 83 meV. One mean stands for them only roughly. Of all this, only ε∞ counts as a value.", "Electrons, at L: the conductivity mass is 7.8, and α uses ⟨√m⟩² = 9.3. Summed over the polar modes, α is 18.36, and with a mean phonon of 55 meV the length √(ħ/2mω) is 2.7 Å. The polaron is bound by 2120 meV, and its mass is 32000. With the band's anisotropy, the coupling is taken to add to the polaron's mass as α = 21.88 would in a round band. By direction and band, the masses run from about 5.5 to 22 or more, so one mass stands for them only roughly. The polaron's binding and mass are unsure, since so strongly coupled a carrier may well trap itself and hop, which a large polaron's model doesn't describe. None of these numbers for the electrons counts as a value, since the crystal would distort, and since in r²SCAN+U another valley at X, or a flat stretch of the band, lies within 0.05 eV of their edge, and the model leaves that out.", "Holes, at L: the conductivity mass is 0.65, and α uses ⟨√m⟩² = 0.66. Summed over the polar modes, α is 4.90, and with a mean phonon of 55 meV the length √(ħ/2mω) is 10.2 Å. The polaron is bound by 289 meV, and its mass is 2.6. None of these numbers for the holes counts as a value, since the crystal would distort."]}, "run_times": {"this_property": ["r²SCAN+U DFPT Γ-point phonons, permittivity and Born charges with their ground state (8 atoms, 4×4×4 k-mesh, 4×4×4 k-mesh for the field's response in a reduced basis, 8×8×8 k-mesh for the sum of the electric susceptibility): 2.4 min on 4 vCPUs (Intel Xeon Platinum 8375C).", "r²SCAN+U single point with band energies, 4 runs (8 atoms, 7×7×7 k-mesh): from 8 s (bands at 10 k-points) to 12 s (bands at 9 k-points) on 4 vCPUs (Intel Xeon), summing to 38 s.", "Together these used 12 vCPU-minutes."]}}